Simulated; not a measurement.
{"formula": "La15GdO24", "space_group": "C2", "property": "infrared spectrum", "method": {"name": "r²SCAN, from the harmonic vibrations at Γ and the Born charges, with those charges from Berry phases, and with the electronic permittivity in HSE06", "program": "dft", "known_error": "In our tests of r²SCAN on 200 measured infrared and Raman lines of 41 crystals, half of the frequencies were within 1.6% and nine in ten within 7%, soft ones worst, but no intensity was compared with a measurement; none of those tests was on a magnet."}, "notes": ["In our tests HSE06's electronic permittivity was 5% below the measured one in MnO, and 7 to 25% below PBEsol+U's in four oxides.", "By symmetry, the optical modes are 57A + 60B, seen in both Raman and infrared spectra.", "Only a few kinds of bond are examined in naming a mode's motion, so it may also stretch others.", "The lines are at their harmonic, transverse frequencies. Stability away from Γ wasn't calculated. Intensities are areas, averaged over directions and for a mole of the formula as it's written. A relative one has the largest as 100. Brackets give the direction of the field that is absorbed. Only the main shares of the kinetic energy are given.", "The remaining notes are on the crystal's structure and ground state.", "The gap in r²SCAN is typically 20 to 30% too narrow, by our tests.", "r²SCAN can choose the wrong magnetic order, or give one to a crystal that really has none."], "caution": "Some of these results are doubtful; see the notes after them.", "values": {"infrared_active_lines": 117, "strongest_line_cm-1": 285, "its_intensity_km_per_mol": 5123, "total_intensity_km_per_mol": 36536, "highest_polar_longitudinal_frequency_cm-1": 555, "lines": [{"frequency_cm-1": 75, "symmetry": "A (∥ b)", "relative_intensity": 0, "raman_active": true, "kinetic_energy": "La 94%"}, {"frequency_cm-1": 80, "symmetry": "A (∥ b)", "relative_intensity": 0, "raman_active": true, "kinetic_energy": "La 94%"}, {"frequency_cm-1": 80, "symmetry": "B (⊥ b)", "relative_intensity": 0, "raman_active": true, "kinetic_energy": "La 89%"}, {"frequency_cm-1": 81, "symmetry": "B (⊥ b)", "relative_intensity": 0, "raman_active": true, "kinetic_energy": "La 90%"}, {"frequency_cm-1": 88, "symmetry": "A (∥ b)", "relative_intensity": 0, "raman_active": true, "kinetic_energy": "La 91%"}, {"frequency_cm-1": 89, "symmetry": "A (∥ b)", "relative_intensity": 0, "raman_active": true, "kinetic_energy": "La 94%"}, {"frequency_cm-1": 90, "symmetry": "B (⊥ b)", "relative_intensity": 0, "raman_active": true, "kinetic_energy": "La 88%"}, {"frequency_cm-1": 90, "symmetry": "A (∥ b)", "relative_intensity": 0, "raman_active": true, "kinetic_energy": "La 90%"}, {"frequency_cm-1": 92, "symmetry": "B (⊥ b)", "relative_intensity": 0, "raman_active": true, "kinetic_energy": "La 80%"}, {"frequency_cm-1": 94, "symmetry": "B (⊥ b)", "relative_intensity": 0, "raman_active": true, "kinetic_energy": "La 81%"}, {"frequency_cm-1": 94, "symmetry": "A (∥ b)", "relative_intensity": 0, "raman_active": true, "kinetic_energy": "La 77%, Gd 18%"}, {"frequency_cm-1": 95, "symmetry": "B (⊥ b)", "relative_intensity": 0, "raman_active": true, "kinetic_energy": "La 87%"}, {"frequency_cm-1": 109, "symmetry": "B (⊥ b)", "relative_intensity": 0, "raman_active": true, "kinetic_energy": "La 92%"}, {"frequency_cm-1": 110, "symmetry": "A (∥ b)", "relative_intensity": 0, "raman_active": true, "kinetic_energy": "La 96%"}, {"frequency_cm-1": 111, "symmetry": "B (⊥ b)", "relative_intensity": 0, "raman_active": true, "kinetic_energy": "La 92%"}, {"frequency_cm-1": 114, "symmetry": "A (∥ b)", "relative_intensity": 0, "raman_active": true, "kinetic_energy": "La 84%"}, {"frequency_cm-1": 120, "symmetry": "B (⊥ b)", "relative_intensity": 0, "raman_active": true, "kinetic_energy": "La 78%, Gd 18%"}, {"frequency_cm-1": 120, "symmetry": "B (⊥ b)", "relative_intensity": 0, "raman_active": true, "kinetic_energy": "La 94%"}, {"frequency_cm-1": 121, "symmetry": "A (∥ b)", "relative_intensity": 0, "raman_active": true, "kinetic_energy": "La 96%"}, {"frequency_cm-1": 126, "symmetry": "B (⊥ b)", "relative_intensity": 0, "raman_active": true, "kinetic_energy": "La 93%"}, {"frequency_cm-1": 127, "symmetry": "A (∥ b)", "relative_intensity": 0, "raman_active": true, "kinetic_energy": "La 87%"}, {"frequency_cm-1": 127, "symmetry": "B (⊥ b)", "relative_intensity": 0, "raman_active": true, "kinetic_energy": "La 93%"}, {"frequency_cm-1": 131, "symmetry": "B (⊥ b)", "relative_intensity": 0, "raman_active": true, "kinetic_energy": "La 82%"}, {"frequency_cm-1": 131, "symmetry": "B (⊥ b)", "relative_intensity": 0, "raman_active": true, "kinetic_energy": "La 86%"}, {"frequency_cm-1": 133, "symmetry": "A (∥ b)", "relative_intensity": 0, "raman_active": true, "kinetic_energy": "La 94%"}, {"frequency_cm-1": 140, "symmetry": "B (⊥ b)", "relative_intensity": 0, "raman_active": true, "kinetic_energy": "La 87%"}, {"frequency_cm-1": 140, "symmetry": "B (⊥ b)", "relative_intensity": 0, "raman_active": true, "kinetic_energy": "La 84%"}, {"frequency_cm-1": 141, "symmetry": "A (∥ b)", "relative_intensity": 0, "raman_active": true, "kinetic_energy": "La 84%"}, {"frequency_cm-1": 142, "symmetry": "A (∥ b)", "relative_intensity": 0, "raman_active": true, "kinetic_energy": "La 89%"}, {"frequency_cm-1": 144, "symmetry": "A (∥ b)", "relative_intensity": 0, "raman_active": true, "kinetic_energy": "La 93%"}, {"frequency_cm-1": 163, "symmetry": "A (∥ b)", "relative_intensity": 0, "raman_active": true, "kinetic_energy": "La 89%"}, {"frequency_cm-1": 168, "symmetry": "B (⊥ b)", "relative_intensity": 0, "raman_active": true, "kinetic_energy": "La 75%, Gd 18%"}, {"frequency_cm-1": 170, "symmetry": "A (∥ b)", "relative_intensity": 0, "raman_active": true, "kinetic_energy": "La 86%"}, {"frequency_cm-1": 172, "symmetry": "B (⊥ b)", "relative_intensity": 0, "raman_active": true, "kinetic_energy": "La 90%"}, {"frequency_cm-1": 173, "symmetry": "A (∥ b)", "relative_intensity": 1, "raman_active": true, "kinetic_energy": "La 87%"}, {"frequency_cm-1": 174, "symmetry": "B (⊥ b)", "relative_intensity": 0, "raman_active": true, "kinetic_energy": "La 87%"}, {"frequency_cm-1": 175, "symmetry": "A (∥ b)", "relative_intensity": 0, "raman_active": true, "kinetic_energy": "La 90%"}, {"frequency_cm-1": 176, "symmetry": "B (⊥ b)", "relative_intensity": 0, "raman_active": true, "kinetic_energy": "La 81%"}, {"frequency_cm-1": 178, "symmetry": "B (⊥ b)", "relative_intensity": 0, "raman_active": true, "kinetic_energy": "La 88%"}, {"frequency_cm-1": 178, "symmetry": "B (⊥ b)", "relative_intensity": 0, "raman_active": true, "kinetic_energy": "La 91%"}, {"frequency_cm-1": 178, "symmetry": "A (∥ b)", "relative_intensity": 0, "raman_active": true, "kinetic_energy": "La 92%"}, {"frequency_cm-1": 179, "symmetry": "A (∥ b)", "relative_intensity": 0, "raman_active": true, "kinetic_energy": "La 92%"}, {"frequency_cm-1": 218, "symmetry": "B (⊥ b)", "relative_intensity": 9, "raman_active": true, "kinetic_energy": "La 78%, O 16%"}, {"frequency_cm-1": 218, "symmetry": "B (⊥ b)", "relative_intensity": 0, "raman_active": true, "kinetic_energy": "La 91%"}, {"frequency_cm-1": 219, "symmetry": "A (∥ b)", "relative_intensity": 0, "raman_active": true, "kinetic_energy": "La 94%"}, {"frequency_cm-1": 224, "symmetry": "B (⊥ b)", "relative_intensity": 72, "raman_active": true, "kinetic_energy": "O 78%, La 21%"}, {"frequency_cm-1": 226, "symmetry": "B (⊥ b)", "relative_intensity": 86, "raman_active": true, "kinetic_energy": "O 85%, La 15%", "motion": "stretches La–O"}, {"frequency_cm-1": 228, "symmetry": "A (∥ b)", "relative_intensity": 76, "raman_active": true, "kinetic_energy": "O 87%", "motion": "stretches La–O"}, {"frequency_cm-1": 238, "symmetry": "A (∥ b)", "relative_intensity": 17, "raman_active": true, "kinetic_energy": "O 93%", "motion": "stretches La–O"}, {"frequency_cm-1": 243, "symmetry": "A (∥ b)", "relative_intensity": 16, "raman_active": true, "kinetic_energy": "O 90%", "motion": "stretches La–O"}, {"frequency_cm-1": 244, "symmetry": "B (⊥ b)", "relative_intensity": 7, "raman_active": true, "kinetic_energy": "O 93%", "motion": "stretches La–O"}, {"frequency_cm-1": 245, "symmetry": "B (⊥ b)", "relative_intensity": 18, "raman_active": true, "kinetic_energy": "O 90%", "motion": "stretches La–O"}, {"frequency_cm-1": 247, "symmetry": "B (⊥ b)", "relative_intensity": 5, "raman_active": true, "kinetic_energy": "O 94%", "motion": "stretches La–O"}, {"frequency_cm-1": 248, "symmetry": "A (∥ b)", "relative_intensity": 0, "raman_active": true, "kinetic_energy": "O 95%", "motion": "stretches La–O"}, {"frequency_cm-1": 249, "symmetry": "B (⊥ b)", "relative_intensity": 7, "raman_active": true, "kinetic_energy": "O 93%", "motion": "stretches La–O"}, {"frequency_cm-1": 251, "symmetry": "B (⊥ b)", "relative_intensity": 8, "raman_active": true, "kinetic_energy": "O 95%", "motion": "stretches La–O"}, {"frequency_cm-1": 253, "symmetry": "B (⊥ b)", "relative_intensity": 12, "raman_active": true, "kinetic_energy": "O 95%", "motion": "stretches La–O"}, {"frequency_cm-1": 254, "symmetry": "A (∥ b)", "relative_intensity": 0, "raman_active": true, "kinetic_energy": "O 97%", "motion": "stretches La–O"}, {"frequency_cm-1": 256, "symmetry": "B (⊥ b)", "relative_intensity": 2, "raman_active": true, "kinetic_energy": "O 97%", "motion": "stretches La–O"}, {"frequency_cm-1": 257, "symmetry": "A (∥ b)", "relative_intensity": 2, "raman_active": true, "kinetic_energy": "O 97%", "motion": "stretches La–O"}, {"frequency_cm-1": 259, "symmetry": "A (∥ b)", "relative_intensity": 5, "raman_active": true, "kinetic_energy": "O 96%", "motion": "stretches La–O"}, {"frequency_cm-1": 259, "symmetry": "B (⊥ b)", "relative_intensity": 14, "raman_active": true, "kinetic_energy": "O 94%", "motion": "stretches La–O"}, {"frequency_cm-1": 262, "symmetry": "A (∥ b)", "relative_intensity": 2, "raman_active": true, "kinetic_energy": "O 98%", "motion": "stretches La–O"}, {"frequency_cm-1": 272, "symmetry": "A (∥ b)", "relative_intensity": 1, "raman_active": true, "kinetic_energy": "O 97%", "motion": "stretches La–O"}, {"frequency_cm-1": 273, "symmetry": "B (⊥ b)", "relative_intensity": 8, "raman_active": true, "kinetic_energy": "O 97%", "motion": "stretches La–O"}, {"frequency_cm-1": 273, "symmetry": "A (∥ b)", "relative_intensity": 0, "raman_active": true, "kinetic_energy": "O 97%", "motion": "stretches La–O"}, {"frequency_cm-1": 274, "symmetry": "B (⊥ b)", "relative_intensity": 3, "raman_active": true, "kinetic_energy": "O 96%", "motion": "stretches La–O"}, {"frequency_cm-1": 275, "symmetry": "A (∥ b)", "relative_intensity": 18, "raman_active": true, "kinetic_energy": "O 95%", "motion": "stretches La–O"}, {"frequency_cm-1": 276, "symmetry": "B (⊥ b)", "relative_intensity": 3, "raman_active": true, "kinetic_energy": "O 97%", "motion": "stretches La–O"}, {"frequency_cm-1": 277, "symmetry": "A (∥ b)", "relative_intensity": 0, "raman_active": true, "kinetic_energy": "O 97%", "motion": "stretches La–O"}, {"frequency_cm-1": 277, "symmetry": "B (⊥ b)", "relative_intensity": 5, "raman_active": true, "kinetic_energy": "O 97%", "motion": "stretches La–O"}, {"frequency_cm-1": 283, "symmetry": "B (⊥ b)", "relative_intensity": 89, "raman_active": true, "kinetic_energy": "O 91%", "motion": "stretches La–O"}, {"frequency_cm-1": 283, "symmetry": "A (∥ b)", "relative_intensity": 80, "raman_active": true, "kinetic_energy": "O 92%", "motion": "stretches La–O"}, {"frequency_cm-1": 285, "symmetry": "B (⊥ b)", "relative_intensity": 100, "raman_active": true, "kinetic_energy": "O 91%", "motion": "stretches La–O"}, {"frequency_cm-1": 292, "symmetry": "A (∥ b)", "relative_intensity": 4, "raman_active": true, "kinetic_energy": "O 95%", "motion": "stretches La–O"}, {"frequency_cm-1": 298, "symmetry": "A (∥ b)", "relative_intensity": 0, "raman_active": true, "kinetic_energy": "O 97%", "motion": "stretches La–O"}, {"frequency_cm-1": 298, "symmetry": "B (⊥ b)", "relative_intensity": 0, "raman_active": true, "kinetic_energy": "O 96%", "motion": "stretches La–O"}, {"frequency_cm-1": 298, "symmetry": "A (∥ b)", "relative_intensity": 0, "raman_active": true, "kinetic_energy": "O 96%", "motion": "stretches La–O"}, {"frequency_cm-1": 303, "symmetry": "B (⊥ b)", "relative_intensity": 1, "raman_active": true, "kinetic_energy": "O 96%", "motion": "stretches La–O"}, {"frequency_cm-1": 305, "symmetry": "A (∥ b)", "relative_intensity": 1, "raman_active": true, "kinetic_energy": "O 96%", "motion": "stretches La–O"}, {"frequency_cm-1": 306, "symmetry": "B (⊥ b)", "relative_intensity": 0, "raman_active": true, "kinetic_energy": "O 96%", "motion": "stretches La–O"}, {"frequency_cm-1": 306, "symmetry": "A (∥ b)", "relative_intensity": 0, "raman_active": true, "kinetic_energy": "O 96%", "motion": "stretches La–O"}, {"frequency_cm-1": 308, "symmetry": "B (⊥ b)", "relative_intensity": 0, "raman_active": true, "kinetic_energy": "O 96%", "motion": "stretches La–O"}, {"frequency_cm-1": 313, "symmetry": "A (∥ b)", "relative_intensity": 0, "raman_active": true, "kinetic_energy": "O 95%", "motion": "stretches La–O"}, {"frequency_cm-1": 319, "symmetry": "A (∥ b)", "relative_intensity": 0, "raman_active": true, "kinetic_energy": "O 95%", "motion": "stretches La–O"}, {"frequency_cm-1": 320, "symmetry": "A (∥ b)", "relative_intensity": 1, "raman_active": true, "kinetic_energy": "O 98%", "motion": "stretches La–O"}, {"frequency_cm-1": 321, "symmetry": "B (⊥ b)", "relative_intensity": 6, "raman_active": true, "kinetic_energy": "O 98%", "motion": "stretches La–O"}, {"frequency_cm-1": 326, "symmetry": "B (⊥ b)", "relative_intensity": 3, "raman_active": true, "kinetic_energy": "O 97%", "motion": "stretches La–O"}, {"frequency_cm-1": 327, "symmetry": "A (∥ b)", "relative_intensity": 3, "raman_active": true, "kinetic_energy": "O 98%", "motion": "stretches La–O"}, {"frequency_cm-1": 341, "symmetry": "A (∥ b)", "relative_intensity": 0, "raman_active": true, "kinetic_energy": "O 99%", "motion": "stretches La–O"}, {"frequency_cm-1": 345, "symmetry": "B (⊥ b)", "relative_intensity": 0, "raman_active": true, "kinetic_energy": "O 99%", "motion": "stretches La–O"}, {"frequency_cm-1": 347, "symmetry": "A (∥ b)", "relative_intensity": 0, "raman_active": true, "kinetic_energy": "O 98%", "motion": "stretches La–O"}, {"frequency_cm-1": 347, "symmetry": "B (⊥ b)", "relative_intensity": 1, "raman_active": true, "kinetic_energy": "O 98%", "motion": "stretches La–O"}, {"frequency_cm-1": 348, "symmetry": "B (⊥ b)", "relative_intensity": 0, "raman_active": true, "kinetic_energy": "O 98%", "motion": "stretches La–O"}, {"frequency_cm-1": 352, "symmetry": "B (⊥ b)", "relative_intensity": 0, "raman_active": true, "kinetic_energy": "O 98%", "motion": "stretches La–O"}, {"frequency_cm-1": 354, "symmetry": "A (∥ b)", "relative_intensity": 2, "raman_active": true, "kinetic_energy": "O 98%", "motion": "stretches La–O"}, {"frequency_cm-1": 360, "symmetry": "B (⊥ b)", "relative_intensity": 0, "raman_active": true, "kinetic_energy": "O 99%", "motion": "stretches La–O"}, {"frequency_cm-1": 361, "symmetry": "A (∥ b)", "relative_intensity": 0, "raman_active": true, "kinetic_energy": "O 99%", "motion": "stretches La–O"}, {"frequency_cm-1": 361, "symmetry": "B (⊥ b)", "relative_intensity": 0, "raman_active": true, "kinetic_energy": "O 99%", "motion": "stretches La–O"}, {"frequency_cm-1": 365, "symmetry": "B (⊥ b)", "relative_intensity": 0, "raman_active": true, "kinetic_energy": "O 99%", "motion": "stretches La–O"}, {"frequency_cm-1": 370, "symmetry": "A (∥ b)", "relative_intensity": 0, "raman_active": true, "kinetic_energy": "O 99%", "motion": "stretches La–O"}, {"frequency_cm-1": 374, "symmetry": "B (⊥ b)", "relative_intensity": 0, "raman_active": true, "kinetic_energy": "O 99%", "motion": "stretches La–O"}, {"frequency_cm-1": 451, "symmetry": "A (∥ b)", "relative_intensity": 0, "raman_active": true, "kinetic_energy": "O 96%", "motion": "stretches La–O"}, {"frequency_cm-1": 472, "symmetry": "B (⊥ b)", "relative_intensity": 0, "raman_active": true, "kinetic_energy": "O 96%", "motion": "stretches La–O"}, {"frequency_cm-1": 476, "symmetry": "A (∥ b)", "relative_intensity": 0, "raman_active": true, "kinetic_energy": "O 96%", "motion": "stretches La–O"}, {"frequency_cm-1": 477, "symmetry": "B (⊥ b)", "relative_intensity": 0, "raman_active": true, "kinetic_energy": "O 96%", "motion": "stretches La–O"}, {"frequency_cm-1": 493, "symmetry": "B (⊥ b)", "relative_intensity": 4, "raman_active": true, "kinetic_energy": "O 96%", "motion": "stretches La–O"}, {"frequency_cm-1": 494, "symmetry": "A (∥ b)", "relative_intensity": 4, "raman_active": true, "kinetic_energy": "O 96%", "motion": "stretches La–O"}, {"frequency_cm-1": 495, "symmetry": "B (⊥ b)", "relative_intensity": 4, "raman_active": true, "kinetic_energy": "O 96%", "motion": "stretches La–O"}, {"frequency_cm-1": 499, "symmetry": "A (∥ b)", "relative_intensity": 0, "raman_active": true, "kinetic_energy": "O 100%", "motion": "stretches La–O"}, {"frequency_cm-1": 505, "symmetry": "A (∥ b)", "relative_intensity": 0, "raman_active": true, "kinetic_energy": "O 100%", "motion": "stretches La–O"}, {"frequency_cm-1": 506, "symmetry": "A (∥ b)", "relative_intensity": 0, "raman_active": true, "kinetic_energy": "O 100%", "motion": "stretches La–O"}, {"frequency_cm-1": 514, "symmetry": "B (⊥ b)", "relative_intensity": 0, "raman_active": true, "kinetic_energy": "O 97%", "motion": "stretches La–O"}, {"frequency_cm-1": 515, "symmetry": "A (∥ b)", "relative_intensity": 0, "raman_active": true, "kinetic_energy": "O 97%", "motion": "stretches La–O"}, {"frequency_cm-1": 515, "symmetry": "A (∥ b)", "relative_intensity": 0, "raman_active": true, "kinetic_energy": "O 97%", "motion": "stretches La–O"}, {"frequency_cm-1": 518, "symmetry": "B (⊥ b)", "relative_intensity": 0, "raman_active": true, "kinetic_energy": "O 97%", "motion": "stretches La–O"}, {"frequency_cm-1": 518, "symmetry": "A (∥ b)", "relative_intensity": 0, "raman_active": true, "kinetic_energy": "O 97%", "motion": "stretches La–O"}]}, "structure": {"cell": {"a": 16.01, "b": 11.339, "c": 11.338, "beta": 134.86}, "sites": [["La", "2a", 0, 0.0005, 0], ["La", "2a", 0, 0.5, 0], ["La", "2b", 0, 0.5573, 0.5], ["La", "4c", 0.0006, 0.2776, 0.7494], ["La", "4c", 0.0019, 0.7813, 0.7497], ["La", "4c", 0.2198, 0.0301, 0.4716], ["La", "4c", 0.2222, 0.5286, 0.973], ["La", "4c", 0.2493, 0.2775, 0.7768], ["La", "4c", 0.2484, 0.7808, 0.7193], ["Gd", "2b", 0, 0.0606, 0.5], ["O", "4c", 0.0974, 0.9126, 0.4916], ["O", "4c", 0.1025, 0.1506, 0.2134], ["O", "4c", 0.1024, 0.4068, 0.7128], ["O", "4c", 0.1022, 0.6507, 0.9911], ["O", "4c", 0.1256, 0.1346, 0.769], ["O", "4c", 0.129, 0.4184, 0.2776], ["O", "4c", 0.1282, 0.6415, 0.4794], ["O", "4c", 0.1289, 0.9182, 0.9823], ["O", "4c", 0.1348, 0.1758, 0.5162], ["O", "4c", 0.1394, 0.3799, 0.0175], ["O", "4c", 0.1405, 0.6762, 0.7617], ["O", "4c", 0.14, 0.8804, 0.2638]], "relaxed_in": "r²SCAN", "starting_structure": "a guess, made by putting other elements into another crystal's structure, and relaxing or resizing it with learned potentials"}, "ground_state": {"method": "r²SCAN", "program": "dft", "energy_above_hull_meV_per_atom": 5, "magnetic_order": "ferromagnetic", "kind_of_order_is_decided_in_this_method": false}, "notes_on_the_results": {"notes": ["The second strongest line, at 283 cm⁻¹, is 89% as strong as the strongest, so a small error could make them change places.", "The Born charges, as means over directions and each element's atoms, are 3.98 for La, 3.71 for Gd and −2.64 for O. A line's dipole needn't follow from the mean Born charges, since their principal values run from 2.95 to 4.66 for La.", "The remaining notes are on the crystal's structure and ground state.", "The magnetic order is undecided, since the lowest states are too close to rank with confidence. The spins lie 9.8 Å or more apart and hardly couple, so they would be paramagnetic at all but the lowest temperatures."]}, "run_times": {"this_property": ["r²SCAN finite-difference Γ-point phonons with their ground state (40 atoms, 16 k-points, spin-polarised): 75 min on 16 vCPUs (Intel Xeon).", "r²SCAN single point with Berry-phase polarisation, 121 runs (40 atoms, 3×3×3 k-mesh, spin-polarised): 61 s to 3.2 min each on 16 vCPUs, summing to 3.7 h.", "HSE06 single point (40 atoms, 4 k-points, spin-polarised): 90 s on 16 vCPUs (Intel Xeon).", "HSE06 DFPT permittivity and Born charges with their ground state (40 atoms, 4 k-points, further k-points of its own for the field's response, spin-polarised): 17 min on 32 vCPUs (Intel Xeon).", "Together these used 89 vCPU-hours."]}}